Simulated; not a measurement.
{"formula": "PdZn", "space_group": "P4/mmm", "property": "surface energy and work function", "of": {"face": "(1 0 0)", "termination": "half a plane of Pd, with Zn at 1.44 Å beneath it as cut"}, "method": {"name": "r²SCAN on a slab", "program": "dft", "known_error": "In our r²SCAN tests, work functions were 0.2 eV too low on average and up to 0.7 (37 faces of 16 crystals), and five elements' mean surface energies within 21% of measurement; compounds' are untested."}, "notes": ["The surface stress is rough: in our test on one face of a metal, it went from 0.8 to 1.9 N/m with the mesh and the thickness.", "The cut leaves half of one plane on each side, and a face that ends in a whole plane can have very different values.", "The cut breaks 41.4 Pd–Zn (2.64 Å), 10.4 Pd–Pd (2.88 Å) and 10.4 Zn–Zn (2.88 Å) bonds per nm², for the two new faces together.", "The slab is bare and stoichiometric. A learned potential (PET-OMat) chose its cut and starting positions, from which r²SCAN relaxed it. A reconstruction may have been missed, and no other thickness was tried."], "caution": "The crystal's structure or ground state is in some doubt; see the notes after the results.", "values": {"surface_energy_J_per_m2": 1.71, "work_function_eV": 3.98, "tensile_surface_stress_averaged_over_directions_N_per_m": 1.5, "outer_atoms_move_out_from_slab_middle_A": {"Pd": -0.2}}, "structure": {"cell": {"a": 2.885, "c": 3.346}, "sites": [["Pd", "1a", 0, 0, 0], ["Zn", "1d", 0.5, 0.5, 0.5]], "relaxed_in": "r²SCAN", "starting_structure": "a measured one from the Crystallography Open Database", "slab": {"atoms": 20, "thickness_A": 14.4, "surface_cell": {"a": 2.88, "b": 6.69, "gamma": 90.0}}}, "ground_state": {"method": "r²SCAN", "program": "dft", "energy_above_hull_meV_per_atom": 0, "magnetic_order": "none"}, "notes_on_the_results": {"notes": ["Another cut of this face gives 1.73 J/m², as the mean of its two sides.", "Another cut of this face gives 1.65 J/m².", "The remaining notes are on the crystal's structure and ground state.", "Learned potentials relaxed some other structures of this formula and put them higher, and DFT didn't calculate them, so one may still be lower."]}, "run_times": {"this_property": ["The learned potential PET-OMat, first guess at the structure, which DFT may not use (2 atoms): 10 s on 4 vCPUs (AMD EPYC).", "The learned potential PET-OMat, screening and relaxations of candidate slabs, 3 runs (at most 112 atoms): from 19 s (1 face) to 49 s (12 faces) on 16 vCPUs, summing to 90 s.", "r²SCAN relaxation in a fixed cell, 6 runs (cell with vacuum): from 8 s (10 atoms, 169 k-points, 4 steps) to 22 s (20 atoms, 78 k-points, 4 steps) on 16 vCPUs (AMD EPYC), summing to 96 s.", "r²SCAN single point, 4 runs (cell with vacuum): from 13 s (14 atoms, 247 k-points) to 34 s (20 atoms, 190 k-points) on 16 vCPUs (AMD EPYC), summing to 1.7 min.", "r²SCAN single point, 7 runs: from 10 s (2 atoms, 7,220 k-points) to 39 s (10 atoms, 323 k-points, cell with vacuum) on 4 vCPUs (AMD EPYC), summing to 2.5 min.", "Together these used 87 vCPU-minutes.", "These runs were for 6 cuts of its faces together."]}}